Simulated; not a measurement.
{"material": "amorphous SiO₂/largely crystalline HfO₂ with an oxide layer of Tm", "family": "dipole layers between amorphous silica and largely crystalline hafnia", "design": {"dopant": "Tm", "codopant": null, "share": 50}, "added_cations_1e14_per_cm2": {"Tm": 7.26}, "method": "Learned potentials made this structure. NEP89 quenched the two films, and PET-MAD relaxed them, and then, with every mass set to 25 u, melted the middle of the stack at 5000 K, held it at 3200 K for 4.5 ps, cooled it to 1400 K in 9 ps and then to 100 K, and relaxed it. r²SCAN in our DFT code at 500 eV (PAW, Γ point, dipole correction) then relaxed it for up to 12 steps, towards 0.12 eV/Å. Atoms tagged 0 stayed where the potentials put them, and those tagged 2 moved as one body. The undoped stacks' and crystalline oxides' values were calculated beforehand in our DFT code, with the same PAW files. A threshold shift is the vacuum step of a blank, which is the same stack with a layer of HfO₂, less this stack's. The learned potential is poor for open 4f shells, so it melted Lu in place of Tm, and only the DFT relaxation tells the two apart. There Tm is trivalent, with its 4f electrons held in the core, so their levels are left out of the gap.", "check_against_measurements": "This method missed its check: for six elements, differences between mean shifts were 0.32 V off, where 0.25 was allowed and predicting no change gives 0.44. That supports a large change's direction, and not its size. The other quantities are unchecked. No measured shift was compared for Tm.", "limits": "There is no silicon channel, gate metal or fixed charge, and the layer was put at the interface by hand. The potentials have no explicit long-range electrostatics. PET-MAD's energies favour large dipoles more than r²SCAN's do, so it probably exaggerates differences between layers. The slab's free faces can set its gap. The melt's height is fixed by an assumed volume for each oxide, which the added thickness mostly repeats.", "note": "This is one small glass. Its step scatters from glass to glass by 0.6 to 1.2 V, depending on the layer, so only the mean of many is a prediction. A state's shares are as our DFT code divides it among the atoms, and another division would give other shares.", "caution": "Some of these results are doubtful; see the notes after them.", "zero_of_the_shifts": "The blank only adds HfO₂ to HfO₂, which should shift nothing, yet its vacuum step lies 0.26 ± 0.05 V from that of the stack with no layer, for an unknown cause. So the zero of these shifts is unsure by about that much, and those from the blank were mostly more negative than the measured ones.", "threshold_shift_of_all_cells_V": {"mean": -0.266, "standard_error": 0.083, "cells": 126, "mean_from_the_stack_with_no_layer": -0.01}, "r2SCAN": {"vacuum_step_hafnia_less_silica_eV": -0.734, "slab_gap_eV": 4.296, "highest_filled_state_shares": {"Si": 0.0, "O": 0.95, "Hf": 0.03, "Tm": 0.01}, "lowest_empty_state_shares": {"Si": 0.0, "O": 0.41, "Hf": 0.57, "Tm": 0.01}, "threshold_shift_V": -1.132, "largest_force_left_eV_per_angstrom": 0.272, "dopants": {"Tm": {"effective_coordination_number": 5.05, "oxygen_bond_angstrom": 2.187, "share_of_its_oxygens_on_Si": 0.5, "share_of_its_oxygens_on_Hf": 0.5}}, "Si_O_Si_bridges": 42, "oxygens_on_one_Si": 13, "O_O_bonds": 0}, "structure_from_the_learned_potentials": {"cell_angstrom": [10.5, 10.5, 29.0], "elements": "Si O O O O Si O Si O O O O O O O O Si O O O O Si Si O Si Si Si Si O O O O O O O O O Si O O O Si Si O O O Si O Si Si Si Si O O Si O O O O O O O Si Si O O Si Si O Si O O O O O O O Hf O O O O O O Hf Hf Hf Hf Hf Hf Hf O O Hf Hf Hf Hf Hf Hf Hf Hf Hf Hf O O O O O Hf O O O Hf O O Hf O O O O O O O O O O O O O Hf O O Hf O O O O O Hf O O O O O O Tm O O O O Tm O Tm Tm Tm O O O Tm Tm O Tm O O", "tags": "00000110011001011111111110001000100000011011111001110100100101001111111022111212111212111222212111111221221221112122111222122212221122221112211211111111111111111111", "positions_angstrom": [[9.438, 1.567, 7.288], [3.667, 6.087, 7.447], [10.252, 8.343, 5.667], [7.912, 2.169, 7.44], [0.241, 3.894, 8.569], [1.493, 5.85, 11.841], [0.046, 1.086, 18.693], [0.986, 3.529, 7.195], [6.335, 0.138, 7.202], [6.413, 6.067, 11.819], [3.935, 8.536, 18.256], [3.45, 8.221, 8.97], [4.907, 9.695, 5.31], [1.801, 2.16, 10.312], [9.073, 8.654, 8.166], [0.479, 0.764, 15.698], [3.304, 4.401, 13.701], [4.875, 2.571, 11.29], [8.961, 4.444, 10.563], [3.539, 10.325, 12.131], [2.303, 4.521, 12.407], [6.141, 7.246, 10.776], [8.439, 3.408, 11.682], [2.963, 5.358, 14.9], [10.159, 4.966, 9.613], [6.342, 1.71, 7.557], [2.511, 9.424, 8.38], [1.383, 8.343, 5.87], [9.998, 8.067, 10.83], [2.467, 2.821, 7.318], [5.47, 8.047, 7.25], [5.261, 2.635, 6.741], [9.824, 2.818, 12.275], [9.355, 0.16, 6.507], [1.267, 4.969, 6.521], [10.402, 2.577, 6.432], [9.43, 6.233, 8.907], [3.481, 10.419, 5.722], [10.253, 1.352, 8.681], [1.696, 10.141, 9.581], [5.333, 6.607, 9.5], [2.72, 5.62, 6.2], [1.914, 1.511, 15.046], [0.123, 6.236, 12.671], [5.924, 1.656, 9.12], [5.295, 8.385, 11.547], [10.235, 1.316, 12.699], [7.583, 8.795, 5.922], [6.082, 9.27, 6.387], [6.084, 1.7, 10.744], [5.106, 9.765, 12.426], [9.015, 7.696, 9.501], [2.229, 6.995, 5.437], [0.103, 0.457, 11.302], [9.071, 9.065, 6.578], [2.196, 9.582, 5.152], [0.48, 8.755, 13.241], [1.453, 8.596, 7.476], [3.56, 4.339, 5.534], [7.526, 7.785, 10.115], [3.37, 10.364, 7.362], [0.993, 5.419, 10.376], [4.518, 7.212, 8.259], [3.714, 2.834, 6.221], [8.443, 7.818, 13.124], [7.524, 4.016, 12.877], [9.886, 7.704, 12.522], [6.336, 5.124, 13.117], [1.213, 1.47, 13.431], [0.768, 1.053, 9.901], [6.069, 0.298, 11.601], [3.457, 1.497, 5.291], [0.375, 9.893, 21.822], [3.88, 2.119, 22.03], [7.377, 3.56, 18.318], [7.784, 0.888, 18.324], [2.338, 0.641, 19.558], [7.378, 0.647, 23.411], [5.616, 3.52, 20.191], [7.374, 9.893, 21.824], [3.72, 3.199, 18.411], [9.041, 6.093, 19.618], [1.999, 3.459, 20.196], [5.626, 7.054, 23.842], [7.259, 4.925, 19.756], [3.878, 0.645, 23.409], [9.093, 2.489, 18.338], [7.315, 9.95, 19.688], [2.168, 7.362, 18.288], [2.126, 8.484, 22.306], [9.127, 3.237, 22.326], [9.125, 4.611, 23.795], [2.128, 1.797, 23.846], [9.173, 7.309, 17.88], [5.627, 8.484, 22.306], [0.515, 9.894, 19.667], [1.845, 2.278, 18.48], [4.039, 10.053, 19.607], [5.679, 7.39, 18.326], [3.866, 4.78, 19.753], [4.148, 9.417, 16.095], [7.376, 5.903, 23.421], [3.876, 5.904, 23.42], [8.783, 2.762, 16.352], [9.126, 7.053, 23.841], [5.625, 9.858, 23.773], [5.664, 8.677, 20.119], [2.124, 4.611, 23.795], [5.628, 3.236, 22.327], [5.514, 6.04, 19.925], [2.166, 5.984, 19.896], [2.794, 0.124, 15.055], [0.376, 5.903, 23.419], [7.046, 5.96, 17.896], [3.875, 4.644, 21.841], [0.378, 0.647, 23.409], [9.081, 0.67, 13.56], [5.636, 0.704, 19.892], [0.387, 8.73, 17.993], [0.376, 4.645, 21.84], [5.626, 4.612, 23.795], [7.377, 4.646, 21.84], [2.111, 8.634, 20.073], [0.377, 2.122, 22.031], [9.13, 9.856, 23.774], [2.125, 7.053, 23.84], [2.462, 8.233, 16.296], [3.877, 7.367, 22.024], [0.376, 7.367, 22.023], [9.127, 8.482, 22.306], [0.494, 6.237, 18.01], [9.131, 3.518, 20.188], [2.129, 3.236, 22.326], [9.128, 1.796, 23.848], [7.376, 7.366, 22.023], [7.379, 2.121, 22.032], [4.495, 0.344, 17.509], [7.597, 2.258, 10.954], [0.345, 4.985, 19.704], [5.63, 1.796, 23.848], [2.128, 9.858, 23.774], [3.803, 5.908, 17.901], [9.183, 9.141, 20.168], [3.872, 9.892, 21.821], [7.458, 8.479, 18.314], [7.449, 4.556, 16.244], [2.437, 7.135, 11.757], [5.332, 9.514, 14.026], [6.686, 5.788, 14.544], [3.122, 2.788, 14.137], [3.709, 4.194, 16.464], [2.205, 2.445, 16.416], [3.051, 2.044, 11.984], [8.888, 0.764, 15.583], [5.691, 2.163, 18.256], [5.619, 3.456, 16.367], [0.345, 3.624, 18.201], [5.658, 8.074, 16.331], [0.719, 9.151, 15.467], [1.878, 9.08, 11.644], [4.842, 4.513, 13.21], [7.462, 7.82, 14.994], [9.038, 9.159, 15.897], [8.786, 6.498, 16.162]]}, "structure_after_r2SCAN": {"cell_angstrom": [10.5, 10.5, 29.0], "elements": "Si O O O O Si O Si O O O O O O O O Si O O O O Si Si O Si Si Si Si O O O O O O O O O Si O O O Si Si O O O Si O Si Si Si Si O O Si O O O O O O O Si Si O O Si Si O Si O O O O O O O Hf O O O O O O Hf Hf Hf Hf Hf Hf Hf O O Hf Hf Hf Hf Hf Hf Hf Hf Hf Hf O O O O O Hf O O O Hf O O Hf O O O O O O O O O O O O O Hf O O Hf O O O O O Hf O O O O O O Tm O O O O Tm O Tm Tm Tm O O O Tm Tm O Tm O O", "tags": "00000110011001011111111110001000100000011011111001110100100101001111111022111212111212111222212111111221221221112122111222122212221122221112211211111111111111111111", "positions_angstrom": [[9.438, 1.567, 7.288], [3.667, 6.087, 7.447], [10.252, 8.343, 5.667], [7.912, 2.169, 7.44], [0.241, 3.894, 8.569], [1.761, 5.876, 11.64], [0.695, 1.434, 18.519], [0.986, 3.529, 7.195], [6.335, 0.138, 7.202], [6.396, 6.071, 11.797], [4.536, 8.864, 17.947], [3.45, 8.221, 8.97], [4.907, 9.695, 5.31], [1.806, 2.178, 10.207], [9.073, 8.654, 8.166], [0.909, 0.942, 15.608], [3.377, 4.413, 13.594], [5.078, 2.711, 11.338], [9.258, 4.553, 10.732], [3.788, 10.441, 11.918], [2.564, 4.532, 12.182], [6.214, 7.261, 10.744], [8.607, 3.482, 11.736], [2.906, 5.27, 14.81], [10.284, 5.035, 9.596], [6.342, 1.71, 7.557], [2.511, 9.424, 8.38], [1.383, 8.343, 5.87], [10.196, 8.079, 10.693], [2.467, 2.821, 7.318], [5.47, 8.047, 7.25], [5.261, 2.635, 6.741], [9.878, 2.773, 12.422], [9.355, 0.16, 6.507], [1.267, 4.969, 6.521], [10.402, 2.577, 6.432], [9.43, 6.233, 8.907], [3.481, 10.419, 5.722], [10.253, 1.352, 8.681], [1.729, 10.166, 9.565], [5.378, 6.634, 9.482], [2.72, 5.62, 6.2], [2.292, 1.659, 14.883], [0.428, 6.256, 12.51], [5.943, 1.734, 9.116], [5.431, 8.478, 11.459], [10.378, 1.258, 12.704], [7.583, 8.795, 5.922], [6.082, 9.27, 6.387], [6.255, 1.854, 10.707], [5.338, 9.91, 12.259], [9.091, 7.707, 9.49], [2.229, 6.995, 5.437], [0.058, 0.488, 11.241], [9.071, 9.065, 6.578], [2.196, 9.582, 5.152], [0.824, 8.76, 13.047], [1.453, 8.596, 7.476], [3.56, 4.339, 5.534], [7.626, 7.771, 10.149], [3.37, 10.364, 7.362], [1.208, 5.535, 10.164], [4.518, 7.212, 8.259], [3.714, 2.834, 6.221], [8.758, 7.82, 12.954], [7.653, 4.097, 12.906], [10.202, 7.727, 12.365], [6.48, 5.218, 13.148], [1.433, 1.387, 13.243], [0.76, 1.058, 9.888], [6.339, 0.405, 11.462], [3.457, 1.497, 5.291], [1.022, 10.248, 21.496], [4.527, 2.475, 21.704], [8.032, 3.778, 18.03], [8.494, 1.068, 17.913], [3.009, 0.957, 19.23], [8.025, 1.002, 23.085], [6.225, 3.831, 19.85], [8.021, 10.248, 21.498], [4.354, 3.581, 18.024], [9.608, 6.388, 19.193], [2.673, 3.806, 19.886], [6.273, 7.409, 23.516], [7.846, 5.232, 19.403], [4.525, 1.001, 23.083], [9.775, 2.798, 18.067], [7.967, 10.183, 19.35], [2.816, 7.676, 18.001], [2.773, 8.84, 21.98], [9.774, 3.593, 22.0], [9.772, 4.967, 23.469], [2.775, 2.152, 23.52], [9.904, 7.688, 17.506], [6.274, 8.839, 21.98], [1.199, 10.216, 19.374], [2.495, 2.606, 18.198], [4.704, 10.375, 19.29], [6.246, 7.644, 18.042], [4.496, 5.113, 19.444], [4.7, 9.675, 15.817], [8.023, 6.259, 23.095], [4.523, 6.259, 23.094], [9.451, 2.939, 16.087], [9.773, 7.408, 23.515], [6.272, 10.213, 23.447], [6.286, 8.99, 19.806], [2.771, 4.967, 23.469], [6.275, 3.591, 22.001], [6.128, 6.377, 19.713], [2.792, 6.31, 19.577], [3.147, 0.249, 14.866], [1.023, 6.258, 23.093], [7.326, 6.052, 17.521], [4.522, 4.999, 21.515], [1.024, 1.002, 23.083], [9.336, 0.534, 13.65], [6.336, 0.988, 19.555], [1.14, 9.088, 17.666], [1.022, 5.0, 21.514], [6.273, 4.967, 23.469], [8.024, 5.001, 21.514], [2.773, 8.961, 19.791], [1.024, 2.477, 21.705], [9.776, 10.212, 23.448], [2.772, 7.408, 23.514], [3.11, 8.362, 15.964], [4.524, 7.723, 21.698], [1.023, 7.722, 21.697], [9.774, 8.838, 21.98], [1.135, 6.577, 17.694], [9.784, 3.862, 19.883], [2.776, 3.591, 22.0], [9.775, 2.151, 23.522], [8.023, 7.722, 21.697], [8.026, 2.477, 21.706], [5.133, 0.642, 17.197], [7.751, 2.466, 10.841], [0.946, 5.326, 19.378], [6.276, 2.152, 23.522], [2.775, 10.214, 23.448], [4.46, 6.259, 17.594], [9.853, 9.433, 19.821], [4.519, 10.247, 21.495], [8.079, 8.626, 18.057], [8.086, 4.67, 15.952], [2.773, 7.102, 11.611], [5.566, 9.751, 13.845], [6.965, 5.989, 14.475], [3.262, 2.784, 13.861], [4.456, 4.601, 16.123], [2.764, 2.584, 16.194], [3.17, 2.095, 11.78], [9.314, 0.812, 15.707], [6.293, 2.452, 17.935], [6.265, 3.558, 16.033], [0.976, 3.956, 17.897], [6.259, 8.405, 16.071], [1.36, 9.34, 15.231], [2.243, 9.051, 11.487], [4.996, 4.64, 13.5], [8.013, 7.9, 14.896], [9.698, 9.143, 15.869], [9.319, 6.581, 15.986]]}, "notes_on_the_results": {"known_limit": "Where our DFT code holds a lanthanide's 4f shell in the core, it uses pslibrary's PAW files with an added f projector. That projector was set by agreement with VASP, so a repeat in VASP isn't wholly independent. "}, "run_times": ["melt and quench of 2 cells with the learned potential PET-MAD, 64 runs (164 atoms): 2,026 to 4,630 s each on 4 vCPUs (AMD EPYC, Intel Xeon).", "r²SCAN relaxation in our DFT code, 127 runs (164 atoms): 117 to 1,345 s each on 16 vCPUs (AMD EPYC, Intel Xeon).", "HSE06 single point in our DFT code, 4 runs (164 atoms): 503 to 930 s each on 16 vCPUs (AMD EPYC, Intel Xeon)."]}